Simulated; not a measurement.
{"series": "on hydroxylated α-Al₂O₃(0001), with 15.3 bridging OH per nm²: HY replaces a surface OH with Y, releasing H₂O", "what_changes": "the molecule HY", "about": "These values are gathered from the members' own records, and the series may have further members that aren't given here. A pair of members is compared in the methods that have both. The methods disagree on it if two put it in opposite orders, each by more than any stated margin, and it's otherwise too close to tell if one is within that margin. Signs are counted likewise. A percentage is null where the mean size is within the margin. Agreement between methods doesn't show that they're right.", "quantities": [{"quantity": "the barrier from the lowest earlier minimum on the surface to the saddle, in eV"}, {"quantity": "the largest rise on the whole way from the reactants to the products, any desorption included, in eV"}, {"quantity": "the saddle's energy from the gas, in eV"}, {"quantity": "the adsorption energy, in eV", "methods_and_checks": ["Plane-wave PAW DFT on slabs in VASP 6.6.1, with no zero-point terms. A learned potential proposed the structures, r²SCAN+rVV10 converged them, and any other method is a single point on those. This sort of step hasn't been checked against measurements. Where 17 of our saddles' energies from the gas were set against experiments, mostly for small molecules on silicon and metals, r²SCAN+rVV10 was off by 0.38 eV on average (70% of their mean size), and too low in 16. On the same structures the error was 0.30 eV (55%) in rev-vdW-DF2, 0.28 eV (51%) in RPBE. These checks, and any counts of repeated searches, are from calculations in our DFT code, another code. On our DFT code's structures for 81 cases, VASP's barriers and energies differed from that code's by a mean 0.016 eV in r²SCAN+rVV10 (1.4% of their mean size), by 0.009 eV or less in HSE06-D3(BJ) and RPBE (under 1%), and by 0.031 eV in rev-vdW-DF2 (3%). In the 38 quickest of 64 cases that were repeated whole, r²SCAN+rVV10's values differed by a median 0.013 eV (1%). But three of those searches ended with another path or site, and had values up to fourfold, or 1.5 eV, apart. RPBE has no dispersion term, so can put a state that dispersion binds, as it does a large adsorbed molecule, far too high. The methods' agreement is therefore also counted without it."], "members": [{"member": "EtOH", "note": "Its own record lists a doubt.", "r²SCAN+rVV10": -0.79, "HSE06-D3(BJ)": -0.78, "rev-vdW-DF2": -0.75, "RPBE": -0.18}, {"member": "HCOOH", "r²SCAN+rVV10": -1.05, "HSE06-D3(BJ)": -1.02, "rev-vdW-DF2": -0.99, "RPBE": -0.46}, {"member": "H₂O₂", "note": "Its own record lists a doubt. Its largest rise ends at a product far above its lowest.", "r²SCAN+rVV10": -0.82, "HSE06-D3(BJ)": -0.76, "rev-vdW-DF2": -0.77, "RPBE": -0.33}, {"member": "H₂S", "note": "Its own record lists a doubt.", "r²SCAN+rVV10": -0.45, "HSE06-D3(BJ)": -0.48, "rev-vdW-DF2": -0.41, "RPBE": -0.03}, {"member": "MeOH", "note": "Its own record lists a doubt.", "r²SCAN+rVV10": -0.74, "HSE06-D3(BJ)": -0.71, "rev-vdW-DF2": -0.69, "RPBE": -0.22}, {"member": "NH₃", "note": "Its own record lists a doubt. Its largest rise ends at a product far above its lowest.", "r²SCAN+rVV10": -0.56, "HSE06-D3(BJ)": -0.56, "rev-vdW-DF2": -0.52, "RPBE": -0.08}, {"member": "N₂H₄", "note": "Its own record lists a doubt. Its largest rise ends at a product far above its lowest.", "r²SCAN+rVV10": -0.69, "HSE06-D3(BJ)": -0.67, "rev-vdW-DF2": -0.67, "RPBE": -0.19}, {"member": "phenol", "r²SCAN+rVV10": -0.96, "HSE06-D3(BJ)": -1.0, "rev-vdW-DF2": -0.88, "RPBE": 0.07}, {"member": "tBuOH", "note": "Its own record lists a doubt. Its largest rise ends at a product far above its lowest.", "r²SCAN+rVV10": -0.87, "HSE06-D3(BJ)": -0.88, "rev-vdW-DF2": -0.82, "RPBE": -0.12}], "agreement": {"margin": 0.03, "all methods but RPBE": {"on_each_member's_sign": {"agree": 9, "disagree": 0}, "on_each_pair's_order": {"agree": 33, "disagree": 0, "too_close_to_tell": 3}}, "all methods": {"on_each_member's_sign": {"agree": 7, "disagree": 1, "too_close_to_tell": 1}, "on_each_pair's_order": {"agree": 20, "disagree": 12, "too_close_to_tell": 4}}, "HSE06-D3(BJ) against r²SCAN+rVV10": {"on_each_member's_sign": {"agree": 9, "disagree": 0}, "on_each_pair's_order": {"agree": 34, "disagree": 0, "too_close_to_tell": 2}, "mean_difference": 0.00778, "mean_absolute_difference_as_percent_of_the_mean_size": 3.3, "mean_absolute_difference_in_changes_between_members_as_percent_of_their_mean_size": 16.8}, "rev-vdW-DF2 against r²SCAN+rVV10": {"on_each_member's_sign": {"agree": 9, "disagree": 0}, "on_each_pair's_order": {"agree": 34, "disagree": 0, "too_close_to_tell": 2}, "mean_difference": 0.0478, "mean_absolute_difference_as_percent_of_the_mean_size": 6.2, "mean_absolute_difference_in_changes_between_members_as_percent_of_their_mean_size": 8.2}, "RPBE against r²SCAN+rVV10": {"on_each_member's_sign": {"agree": 7, "disagree": 1, "too_close_to_tell": 1}, "on_each_pair's_order": {"agree": 21, "disagree": 12, "too_close_to_tell": 3}, "mean_difference": 0.599, "mean_absolute_difference_as_percent_of_the_mean_size": 77.8, "mean_absolute_difference_in_changes_between_members_as_percent_of_their_mean_size": 88.6}}}, {"quantity": "the reaction energy, in eV"}]}